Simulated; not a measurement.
{"formula": "ZnInSb2", "space_group": "I-42d", "property": "band gap", "method": {"name": "HSE06, without phonons or spin–orbit coupling", "program": "dft", "known_error": "In our tests HSE06 closed several narrow gaps, of up to 0.3 eV, and an optical one of 0.75 eV. A zero can also be false where the real crystal has a lower symmetry."}, "structure": {"cell": {"a": 6.223, "c": 12.675}, "sites": [["Zn", "4a", 0, 0, 0], ["In", "4b", 0, 0, 0.5], ["Sb", "8d", 0.2214, 0.25, 0.125]], "relaxed_in": "r²SCAN+rVV10", "starting_structure": "a calculated one from the Alexandria database"}, "values": {"band_gap_eV": 0.0, "band_gap_with_spin_orbit_eV": null}, "ground_state": {"method": "r²SCAN+rVV10", "program": "dft", "energy_above_hull_meV_per_atom": 92, "band_gap_eV": 0.0, "band_gap_with_spin_orbit_eV": 0.0, "magnetic_order": "none"}, "notes_on_the_results": {"notes": ["HSE06 with spin–orbit coupling wasn't run, since so plain a metal would have no gap with it either."]}, "run_times": {"this_property": ["HSE06 single point with band energies (8 atoms, 75 k-points, bands at 9 k-points): 28 s on 16 vCPUs (AMD EPYC)."]}}